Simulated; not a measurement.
{"formula": "C16H15N3O2S", "space_group": "P-1", "property": "spin–orbit splittings at the band edges", "method": {"name": "r²SCAN with spin–orbit coupling", "program": "dft", "known_error": "In our tests on 11 semiconductors with no atom heavier than tellurium, r²SCAN's split-off energies were typically 5% under the measured ones (in Carrier and Wei, arXiv:cond-mat/0403409), while its gaps are usually too narrow, and its spin splittings have had only one test against measurement (Sakano et al., arXiv:1205.3005)."}, "notes": ["The bands, and so the gap, were made self-consistent with spin–orbit coupling, with no atom moved.", "The crystal has an inversion, which with time reversal keeps every level twofold, so no band's spins are split.", "The remaining notes are on the crystal's structure and ground state.", "In a crystal of molecules, the gap in r²SCAN+rVV10 was typically 35 to 45% narrower than by G₀W₀ in our tests."], "caution": "The crystal's structure or ground state is in some doubt; see the notes after the results.", "values": {"r²SCAN_gap_without_the_coupling_eV": 2.21, "r²SCAN_gap_with_the_coupling_eV": 2.21, "valence_top_at": "Γ", "conduction_bottom_at": "Γ", "valence_spin_splitting_meV": 0, "valence_spin_splitting_coefficient_α_eV_Å": 0, "conduction_spin_splitting_meV": 0, "conduction_spin_splitting_coefficient_α_eV_Å": 0}, "structure": {"cell": {"a": 8.148, "b": 8.056, "c": 10.557, "alpha": 91.15, "beta": 91.48, "gamma": 86.05}, "sites": [["C", "2i", -0.0675, 0.1446, 0.1275], ["C", "2i", 0.1405, 0.7616, 0.9706], ["C", "2i", -0.0377, 0.3088, 0.9446], ["C", "2i", 0.1036, 0.1189, 0.1414], ["C", "2i", 0.3243, 0.7415, -0.0145], ["C", "2i", 0.1662, 0.0154, 0.2445], ["C", "2i", 0.133, 0.2869, 0.9588], ["C", "2i", 0.2624, 0.416, 0.3516], ["C", "2i", 0.2981, 0.3159, 0.4555], ["C", "2i", 0.2047, 0.1922, 0.056], ["C", "2i", 0.3615, 0.0924, 0.6764], ["C", "2i", 0.4125, 0.6847, 0.5821], ["C", "2i", 0.3906, 0.4641, 0.2798], ["C", "2i", 0.4474, 0.5854, 0.6863], ["C", "2i", 0.4606, 0.2611, 0.4908], ["C", "2i", 0.4984, 0.1536, 0.5998], ["H", "2i", 0.1435, 0.9122, 0.805], ["H", "2i", -0.0898, 0.3823, 0.8666], ["H", "2i", 0.0759, 0.9631, 0.3039], ["H", "2i", 0.1354, 0.4548, 0.3282], ["H", "2i", 0.2078, -0.0094, 0.5378], ["H", "2i", 0.3657, 0.8026, 0.0732], ["H", "2i", 0.3682, 0.6102, 0.9891], ["H", "2i", 0.3833, 0.7967, 0.9065], ["H", "2i", 0.3409, 0.1727, 0.7601], ["H", "2i", 0.2858, 0.7182, 0.5545], ["H", "2i", 0.3459, 0.5445, 0.7392], ["H", "2i", 0.2084, 0.3459, 0.892], ["H", "2i", 0.4001, 0.969, 0.711], ["H", "2i", 0.3641, 0.542, 0.1984], ["H", "2i", 0.3371, 0.1732, 0.0673], ["O", "2i", 0.0044, 0.7728, 0.5353], ["O", "2i", 0.1126, 0.377, 0.6507], ["N", "2i", 0.2049, 0.0827, 0.6064], ["N", "2i", 0.3216, 0.9842, 0.268], ["N", "2i", 0.3479, 0.8855, 0.373], ["S", "2i", 0.1337, 0.2596, 0.5467]], "relaxed_in": "r²SCAN+rVV10", "starting_structure": "a measured one from the Crystallography Open Database"}, "ground_state": {"method": "r²SCAN+rVV10", "program": "dft", "energy_above_hull_meV_per_atom": 256, "magnetic_order": "none"}, "notes_on_the_results": {"notes": ["Without the coupling, neither edge is a threefold level that lies clear of the other bands, so no split-off energy is given.", "The remaining notes are on the crystal's structure and ground state.", "The crystal's relaxation moved far from the starting structure.", "Its volume ends 9% smaller than in the measured structure from which it began. The calculation leaves out thermal and zero-point expansion."]}, "run_times": {"this_property": ["r²SCAN single point, 2 runs (74 atoms): 17 s (18 k-points) and 32 s (60 k-points) on 16 vCPUs (Intel Xeon).", "r²SCAN single point with band energies, 2 runs (74 atoms, 18 k-points): 48 s (bands at 64 k-points) and 52 s (bands at 22 k-points) on 16 vCPUs (Intel Xeon).", "r²SCAN+SOC single point with band energies (74 atoms, 18 k-points, with a search for the band edges over many further k-points): 59 s on 16 vCPUs (Intel Xeon).", "Together these used 55 vCPU-minutes."]}}